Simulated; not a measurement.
{"formula": "C12H13Cl3N4O", "space_group": "P-1", "property": "refractive index and optical absorption", "method": {"name": "r²SCAN+rVV10 by independent particles, moved to HSE06's gap, without excitons, local fields, phonons or spin–orbit coupling", "program": "dft", "known_error": "In our tests on three crystals of molecules or rare-gas atoms the refractive index was 6 to 9% too high, partly because their relaxed cells are denser than the measured ones."}, "notes": ["Local fields, which are strong in a molecule or a molecular ion, would lower the index most along its bonds, and can halve the birefringence, though they hardly changed a carbonate's.", "The onsets rest on HSE06's gap, which is too narrow in such crystals, and leave out excitons, which lower a real edge and so take back much of that error, or reverse it. In our two tests, that gap lay 0.3 and 0.4 eV above the measured edge of absorption.", "Coordinates of k are in the reciprocal axes of the conventional cell."], "caution": "The crystal's structure or ground state is in some doubt; see the notes after the results.", "values": {"refractive_index_at_long_wavelengths": 1.83, "electronic_permittivity": 3.4, "refractive_index_at_589_nm": 1.95, "refractive_index_at_589_nm_by_polarisation": {"at 57° from a": 1.62, "at 34° from b": 1.83, "at 33° from a": 2.38}, "birefringence_at_long_wavelengths": 0.538, "birefringence_at_589_nm": 0.768, "abbe_number": 5.3, "onset_of_direct_absorption_at_1_per_μm_eV": 2.81, "onset_above_band_gap_eV": 0.22, "onset_of_direct_absorption_at_10_per_μm_eV": 2.81, "direct_absorption_at_589_nm_per_μm": 0, "efficiency_of_an_ideal_solar_cell_0.5_μm_thick_by_direct_absorption_percent": 5.5}, "structure": {"cell": {"a": 5.891, "b": 11.378, "c": 11.494, "alpha": 111.74, "beta": 98.71, "gamma": 96.07}, "sites": [["C", "2i", 0.0167, 0.2455, 0.4886], ["C", "2i", 0.0187, 0.2932, 0.9707], ["C", "2i", 0.0607, 0.2904, 0.3953], ["C", "2i", 0.1262, 0.1477, 0.5035], ["C", "2i", 0.217, 0.24, 0.3199], ["C", "2i", 0.2788, 0.0955, 0.427], ["C", "2i", 0.2922, 0.6254, 0.438], ["C", "2i", 0.3343, 0.1425, 0.335], ["C", "2i", 0.4024, 0.6132, 0.3366], ["C", "2i", 0.3962, 0.0073, 0.7204], ["C", "2i", 0.4136, 0.4543, 0.7076], ["C", "2i", 0.4566, 0.8594, 0.8333], ["H", "2i", 0.026, 0.6354, 0.6195], ["H", "2i", 0.0747, 0.6875, 0.1073], ["H", "2i", 0.0879, 0.1119, 0.5746], ["H", "2i", 0.2495, 0.2774, 0.249], ["H", "2i", 0.3135, 0.981, 0.6203], ["H", "2i", 0.2606, 0.0242, 0.7762], ["H", "2i", 0.3163, 0.5871, 0.5113], ["H", "2i", 0.3539, 0.0164, 0.4373], ["H", "2i", 0.3065, 0.897, 0.8677], ["H", "2i", 0.3952, 0.1086, 0.0852], ["H", "2i", 0.3552, 0.4347, 0.7866], ["H", "2i", 0.4142, 0.7546, 0.7954], ["H", "2i", 0.4787, 0.9031, 0.248], ["O", "2i", 0.3253, 0.5265, 0.665], ["N", "2i", 0.1539, 0.7391, 0.3304], ["N", "2i", 0.1407, 0.7043, 0.4318], ["N", "2i", 0.3116, 0.6846, 0.2748], ["N", "2i", 0.4959, 0.0964, 0.2651], ["Cl", "2i", 0.0707, 0.6161, 0.8874], ["Cl", "2i", 0.0577, 0.8739, 0.0665], ["Cl", "2i", 0.3222, 0.336, 0.9844]], "relaxed_in": "r²SCAN+rVV10", "starting_structure": "a measured one from the Crystallography Open Database"}, "ground_state": {"method": "r²SCAN+rVV10", "program": "dft", "energy_above_hull_meV_per_atom": 383, "magnetic_order": "none"}, "notes_on_the_results": {"notes": ["Every transition is moved up by 0.77 eV, which makes the least direct gap 2.81 eV, as in HSE06. The band gap in HSE06 is 2.60 eV, and without phonons nothing is absorbed between the two.", "The transition across r²SCAN+rVV10's least direct gap, at the zone-boundary point k = (0.5, −0.5, 0), is weak: its Kane energy 2|p|²/m is 0.40 eV, as a mean over polarisations. The first transition at that point whose mean Kane energy is 1 eV or more lies 2.21 eV higher. But absorption is strong just above that gap, so the transition across the least direct gap doesn't describe the edge.", "Some polarisation reaches 1 per μm at 2.81 eV, and at 3.69 eV all of them do, a spread of 0.88 eV. The first polarisation lies at 46° from a and the last at 41° from b, 74° apart. In between, the strongest absorption falls back to 0.00 per μm, at 3.24 eV.", "Up to 10 eV, the mean ε₂, smoothed by 0.1 eV, has 6 peaks, of which the lowest in energy and the most prominent are 3.3 at 2.9 eV, 2.0 at 3.6 eV, 1.9 at 6.2 eV and 1.9 at 9.2 eV.", "The mean indices, the absorption, its onsets and the efficiency are from n and k averaged over the three principal polarisations, whose permittivities are the eigenvalues of the complex tensor. The electronic permittivity is the mean of those eigenvalues in the static limit, and so needn't be the mean index squared.", "Sunlight (AM1.5G) offers 5.1 mA/cm² above the band gap of 2.60 eV, of which a film 500 nm thick on a mirror, with no reflection at its front, absorbs 2.6 by direct transitions. With only the radiative loss of a perfect absorber with that gap, a film's efficiency would be 5.5%.", "The remaining notes are on the crystal's structure and ground state.", "Its volume ends 8% smaller and its cell's c ends 6% shorter than in the measured structure from which it began. The calculation leaves out thermal and zero-point expansion.", "In our tests on crystals of molecules, so narrow a gap in r²SCAN+rVV10 was typically 25 to 40% narrower than HSE06's, which may itself be too narrow."]}, "run_times": {"this_property": ["HSE06 single point with band energies (66 atoms, 16 k-points, bands at 5 k-points): 67 s on 32 vCPUs (Intel Xeon).", "r²SCAN+rVV10 single point with independent-particle optics (66 atoms, 36 k-points, 18-point k-mesh for the optics, 273 bands, k·p interpolation between the k-points): 2.0 min on 16 vCPUs (Intel Xeon).", "r²SCAN+rVV10 single point with independent-particle optics (66 atoms, 36 k-points, 1 k-point for the optics, 87 empty bands): 74 s on 16 vCPUs (Intel Xeon).", "Together these used 88 vCPU-minutes."]}}